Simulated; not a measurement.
{"formula": "CuMnBr6", "space_group": "P-1", "property": "relaxed structure and formation energy", "method": {"name": "r²SCAN+U+rVV10 (U = 1.7 eV on Mn)", "program": "dft", "known_error": "On oxides and halides with a U in our tests, it missed measured formation enthalpies by 0.03 eV per atom and volumes by 2% on average. Its competing phases and elements may have used any of our builds. Put on one zero, their energies agreed within 0.13 meV per atom in nine of ten, but about one magnetic run in fifty ended in another state."}, "notes": ["A learned potential took the relaxation's first steps, and DFT finished it. No distortion of lower symmetry was looked for, except any that an order of spins or orbitals brings, so the crystal may be unstable against one.", "The hull is built from a list of measured and predicted phases of these elements, in the same method. Most of those were relaxed by a learned potential and then loosely by DFT, which in a few left the potential's cell as it was.", "The energies of the metals with a U, and of O₂, F₂ and Cl₂, each have a shift that is fitted to measured formation enthalpies.", "The states at the Fermi level are averaged over about 0.1 eV.", "A label such as Br1 counts that element's sites, in the structure's order.", "The formation energy is relative to fcc Cu, Mn's fitted energy and solid Br₂.", "Our list of phases has no other structure of this formula, so none was compared.", "r²SCAN binds monovalent Cu in halides too weakly against divalent Cu and the metal, by 0.3 to 0.5 eV for each Cu atom in our tests against measurement. So it makes the real CuCl, CuBr and CuI unstable, and halides with less Cu too stable.", "r²SCAN+U+rVV10 can choose the wrong magnetic order, or give one to a crystal that really has none."], "caution": "Some of these results are doubtful; see the notes after them.", "values": {"formation_energy_eV_per_atom": -0.503, "energy_above_hull_meV_per_atom": 127, "band_gap_eV": 0.0, "states_at_fermi_level_per_eV_per_atom": 0.34, "unenhanced_sommerfeld_coefficient_mJ_per_K2_per_mol_of_atoms": 0.81, "density_g_per_cm3": 4.51, "volume_Å3_per_atom": 27.5, "magnetic_order": "antiferromagnetic", "kind_of_order_is_decided_in_this_method": false, "net_moment_μB_per_formula_unit": 0.0, "dimensions_of_bonding": 1, "is_polar": false, "nearest_neighbours_Å": {"Cu–Br": 2.36, "Mn–Br": 2.44}, "neighbours": {"Cu": "6 Br (2 at 2.36, 2 at 2.38 and 2 at 3.04 Å) [CuBr₆ octahedron, uneven bonds, angles 81 to 99°]", "Mn": "6 Br (2 at 2.44, 2 at 2.60 and 2 at 2.63 Å) [MnBr₆ octahedron, angles 81 to 99°]", "Br1": "1 Cu at 2.38 Å and 1 Mn at 2.63 Å (Cu–Br–Mn 80°)", "Br2": "1 Cu at 2.36 Å and 1 Mn at 2.60 Å (Cu–Br–Mn 81°)", "Br3": "1 Mn at 2.44 Å and 1 Cu at 3.04 Å (Mn–Br–Cu 71°)"}, "shortest_distances_of_other_pairs_Å": {"Cu–Mn": 3.22}, "lowest_mixture_of_other_formulas": [{"formula": "CuBr2", "space_group": "C2/m", "share_of_atoms": 0.375, "formation_energy_eV_per_atom": -0.422, "structure_is_from": "the Materials Project"}, {"formula": "MnBr2", "space_group": "P-3m1", "share_of_atoms": 0.375, "formation_energy_eV_per_atom": -1.259, "structure_is_from": "the Materials Project"}, {"formula": "Br2", "share_of_atoms": 0.25}], "energy_above_that_mixture_meV_per_atom": 127}, "structure": {"cell": {"a": 6.11, "b": 6.347, "c": 6.45, "alpha": 76.21, "beta": 87.41, "gamma": 65.14}, "sites": [["Cu", "1a", 0, 0, 0], ["Mn", "1b", 0, 0, 0.5], ["Br", "2i", 0.0165, 0.3028, 0.7091], ["Br", "2i", 0.2816, 0.0523, 0.198], ["Br", "2i", 0.3443, 0.6856, 0.7307]], "relaxed_in": "r²SCAN+U+rVV10 (U = 1.7 eV on Mn)", "before_relaxation": {"source": "a calculated one from the Alexandria database", "space_group": "C2/m", "cell": {"a": 7.377, "b": 11.547, "c": 6.357, "beta": 104.16}, "sites": [["Cu", "2a", 0, 0, 0], ["Mn", "2c", 0, 0, 0.5], ["Br", "4i", 0.2997, 0, 0.7624], ["Br", "8j", 0.115, 0.1472, 0.2809]]}}, "notes_on_the_results": {"notes": ["The crystal's relaxation began in space group C2/m with 8 atoms in the primitive cell, and didn't keep that symmetry.", "Through its 6 Br, Cu shares faces with 2 Mn. Through its 6 Br, Mn shares faces with 2 Cu.", "The strongest bonds, judged by their lengths, form chains, and the shortest contact between those is Br–Br at 3.16 Å.", "The magnetic order is undecided, since a start with parallel spins from this structure ends lower.", "Against the structure on which the magnetic orders were first compared, the lowest one's relaxation strains the crystal by up to 8.8% and shifts atoms by up to 0.35 Å.", "Relaxed from the crystal's structure, a start with parallel spins ends as low or lower, so the magnetic order is in doubt.", "Occupations of the d shells' natural orbitals, out of 1 for each spin, with U = 1.7 eV on Mn: Mn, majority 1.00 × 3, 0.97, 0.74 and minority 0.23, 0.15, 0.06 × 2, 0.03.", "The electrons with a U may settle in several states, and this is the lowest that a search found in this cell.", "The crystal comes out as a metal with its U, which suits insulators: a U favours moments, and an order of charges or orbitals that would open a gap can be missed."]}, "run_times": {"relaxation_and_ground_state": ["The learned potential PET-OMat, first guess at the structure, which DFT may not use (8 atoms): 9 s on 4 vCPUs (AMD EPYC).", "r²SCAN+U+rVV10 single point, 10 runs (spin-polarised): from 11 s (16 atoms, 12 k-points, light settings) to 21 s (8 atoms, 40 k-points) on 4 vCPUs (Intel Xeon), summing to 2.6 min.", "r²SCAN+U+rVV10 single point, 41 runs (spin-polarised): from 7 s (8 atoms, 128 k-points, light settings) to 86 s (16 atoms, 24 k-points) on 16 vCPUs, summing to 13 min.", "r²SCAN+U+rVV10 search for the lowest filling of the orbitals, 4 runs (spin-polarised, light settings): from 23 s (8 atoms, 18 k-points) to 2.2 min (16 atoms, 9 k-points) on 4 vCPUs (Intel Xeon), summing to 3.9 min.", "r²SCAN+U+rVV10 relaxation, 15 runs (spin-polarised): from 17 s (8 atoms, 192 k-points, 6 steps) to 11 min (32 atoms, 54 k-points, 18 steps) on 16 vCPUs (Intel Xeon), summing to 35 min.", "r²SCAN+U+rVV10 single point with band energies (16 atoms, 256 k-points, bands at 274 k-points, spin-polarised): 82 s on 16 vCPUs (Intel Xeon).", "Together these used 14 vCPU-hours."]}}